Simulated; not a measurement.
{"formula": "C3H4KN9O3", "space_group": "P-1", "property": "effective masses", "method": {"name": "r²SCAN+rVV10 without spin–orbit coupling or phonons, as the bare bands' conductivity masses, averaged over each edge's carriers at 300 K", "program": "The DFT code and BoltzTraP2 26.3.1"}, "notes": ["A carrier's mass is the harmonic mean over directions.", "The distance to the next band is the least at one k-point, among the states within 0.1 eV of the edge.", "A density-of-states mass gives the effective density of states at 300 K, and can lie under the conductivity mass where a band isn't parabolic.", "Values are capped at 50 mₑ. A heavier mass is only rough, and the interpolation's noise can make it far too light.", "Coordinates of k are in the reciprocal axes of the conventional cell.", "The remaining notes are on the crystal's structure and ground state.", "The gap in r²SCAN+rVV10 is typically 20 to 30% too narrow, by our tests."], "caution": "Some of these results are doubtful; see the notes after them.", "structure": {"cell": {"a": 7.405, "b": 7.205, "c": 17.716, "alpha": 85.75, "beta": 77.7, "gamma": 70.96}, "sites": [["K", "2i", 0.1589, 0.2187, 0.4961], ["K", "2i", 0.3198, 0.8866, 0.078], ["C", "2i", 0.0199, 0.3547, 0.7975], ["C", "2i", 0.1316, 0.1864, 0.7449], ["C", "2i", 0.2098, 0.0158, 0.2852], ["C", "2i", 0.3275, 0.6187, 0.8355], ["C", "2i", 0.3347, 0.5875, 0.6415], ["C", "2i", 0.4792, 0.4249, 0.5934], ["O", "2i", 0.0512, 0.5062, 0.3844], ["O", "2i", 0.1306, 0.8705, 0.9155], ["O", "2i", 0.2845, 0.1997, 0.9779], ["O", "2i", 0.3592, 0.6394, 0.9586], ["O", "2i", 0.4241, 0.1531, 0.312], ["O", "2i", 0.4792, 0.0279, 0.198], ["N", "2i", 0.0028, 0.1006, 0.7181], ["N", "2i", 0.0146, 0.3476, 0.8735], ["N", "2i", 0.0382, 0.034, 0.6465], ["N", "2i", 0.0856, 0.4688, 0.2245], ["N", "2i", 0.0986, 0.0418, 0.356], ["N", "2i", 0.098, 0.4724, 0.1016], ["N", "2i", 0.1502, 0.9281, 0.2369], ["N", "2i", 0.158, 0.3634, 0.1596], ["N", "2i", 0.2535, 0.6978, 0.7745], ["N", "2i", 0.2602, 0.7449, 0.4784], ["N", "2i", 0.2666, 0.717, 0.9088], ["N", "2i", 0.3387, 0.5794, 0.4373], ["N", "2i", 0.3558, 0.5637, 0.7225], ["N", "2i", 0.3836, 0.0702, 0.2633], ["N", "2i", 0.3914, 0.8347, 0.4724], ["N", "2i", 0.4425, 0.2686, 0.5731], ["N", "2i", 0.468, 0.4454, 0.822], ["N", "2i", 0.4849, 0.4109, 0.7489], ["H", "2i", 0.0864, 0.4684, 0.3299], ["H", "2i", 0.1691, 0.5237, 0.3962], ["H", "2i", 0.1868, 0.5935, 0.6394], ["H", "2i", 0.1971, 0.2223, 0.9415], ["H", "2i", 0.2252, 0.071, 0.7757], ["H", "2i", 0.2187, 0.2259, 0.6921], ["H", "2i", 0.2207, 0.3099, 0.0139], ["H", "2i", 0.3538, 0.7283, 0.6222]], "relaxed_in": "r²SCAN+rVV10", "starting_structure": "a measured one from the Crystallography Open Database"}, "values": {"electron_mass_mₑ": "over 50", "electron_masses_by_direction_mₑ": {"along a": 37, "at 2° from the normal to the ac plane": "over 50", "at 2° from the normal to the ab plane": "over 50"}, "electron_density_of_states_mass_mₑ": 20, "effective_density_of_conduction_states_at_300_K_per_cm3": 2.2e+21, "conduction_bottom_at": "zone-boundary point k = (0.5, 0.5, 0)", "distance_to_the_next_conduction_band_eV": 0.0, "hole_mass_mₑ": 34, "hole_masses_by_direction_mₑ": {"at 8° from [110]": 15, "at 6° from [1−10]": 45, "normal to the ab plane": "over 50"}, "hole_density_of_states_mass_mₑ": 13, "effective_density_of_valence_states_at_300_K_per_cm3": 1.2e+21, "valence_top_at": "near k = (0.35, 0.14, 0.48)", "distance_to_the_next_valence_band_eV": 0.0}, "ground_state": {"method": "r²SCAN+rVV10", "program": "dft", "energy_above_hull_meV_per_atom": 457, "magnetic_order": "none"}, "notes_on_the_results": {"notes": ["Electrons, whose edge lies at the zone-boundary point k = (0.5, 0.5, 0): 36.9 mₑ along a, 930 at 2° from the normal to the ac plane and 9200 at 2° from the normal to the ab plane, with a harmonic mean of 110. Their density-of-states mass, with all bands and valleys, is 19.5 mₑ. At the edge's own wavevector, the next band lies 0.01 eV higher. Among the states within 0.1 eV of the edge, that vertical distance falls to zero.", "Holes, whose edge lies at a point near k = (0.35, 0.14, 0.48): 15.2 mₑ at 8° from [110], 44.8 at 6° from [1−10] and 1900 normal to the ab plane, with a harmonic mean of 33.8. Their density-of-states mass, with all bands and valleys, is 13.1 mₑ. At the edge's own wavevector, the next band lies 0.10 eV lower. Among the states within 0.1 eV of the edge, that vertical distance falls to zero.", "HSE06 puts the valence top at zone-boundary point k = (0.5, 0.5, 0), so the holes' masses may differ from these.", "A check of the slopes at some points suggests that the interpolation makes the holes about 13% too heavy.", "The remaining notes are on the crystal's structure and ground state.", "Its volume ends 7% smaller and its cell's b ends 6% shorter than in the measured structure from which it began."], "on_the_method": {"known_error": "We have no test on bands as narrow as its electrons' and holes', whose masses depend strongly on the functional, and whose real carriers often hop as small polarons."}}, "run_times": {"this_property": ["r²SCAN+rVV10 single point with band energies, 5 runs (80 atoms, 12 k-points): from 11 s (bands at 1 k-point) to 2.5 min (bands at 320 k-points) on 16 vCPUs (AMD EPYC), summing to 6.1 min.", "BoltzTraP2, band interpolation and Boltzmann transport (80 atoms, 21 bands, 52 irreducible k-points): 6 s on 4 vCPUs (AMD EPYC).", "Together these used 99 vCPU-minutes."]}}